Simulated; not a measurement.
{"formula": "La2Sc2O", "space_group": "P4/mmm", "property": "orbital make-up of the electronic states", "method": {"name": "r²SCAN, with Löwdin's projections of the states", "program": "our DFT code", "known_error": "In our tests on 61 crystals, our DFT code and VASP agreed within 0.05 eV on a centre and 1 point on a share nine times in ten, but another choice of orbitals often changes a share by 10 to 60% of itself, and typically moves a centre by 0.1 eV, or by 0.3 for an early metal's d and 0.7 for a metal's p."}, "notes": ["Our DFT code projects the states on free atoms' orbitals, made orthogonal by Löwdin's method, and our own script averages over energy, so counts and shares are approximate.", "A shell's centre is the mean energy of the middle 80% of its filled states, over all its element's atoms, and its marks are the means around their 10% and 90% points. Its count includes its share of the bonds, so a formally empty shell has one too.", "What a shell has below the lowest energy that is counted, as in the 2s bands of N, O and F, is left out, so its count can be short.", "Energies are from the Fermi level, and states are counted down to −12 eV. A shell may have gaps between its marks, so its centre is a mean and needn't be a level. Weight in a distant band can pull a mark far out, and the centre too.", "Densities of states are of both spins, and are converged to about 5%, except beside narrow peaks and in dips. Those at the Fermi level are averaged over about 0.1 eV, so beside a steep edge they take in its tail.", "The rest of the states lies in shells that aren't named, such as most elements' outer s, or in no orbital, as between the atoms. Most metals' empty p shells aren't projected on, so their neighbours' counts and shares take in part of that weight.", "The d shells of La and Sc are wide enough to take in part of the neighbours' states, so their weight in the filled states and at the Fermi level can be too high.", "The f shell of La is empty in the free atom, so its count is mixed in from other states, and its weight in the filled states and at the Fermi level depends much on the projection."], "structure": {"cell": {"a": 5.368, "c": 4.193}, "sites": [["La", "2e", 0, 0.5, 0.5], ["Sc", "1a", 0, 0, 0], ["Sc", "1c", 0.5, 0.5, 0], ["O", "1b", 0, 0, 0.5]], "relaxed_in": "r²SCAN", "starting_structure": "a calculated one from the Alexandria database"}, "values": {"filled_shells": {"La 5d": {"electrons_per_atom": 2.5, "centre_eV": -1.11, "lower_mark_eV": -3.7, "upper_mark_eV": -0.3}, "La 4f": {"electrons_per_atom": 0.1, "centre_eV": -1.17, "lower_mark_eV": -5.1, "upper_mark_eV": -0.2}, "Sc 3d": {"electrons_per_atom": 1.5, "centre_eV": -1.02, "lower_mark_eV": -4.2, "upper_mark_eV": -0.2}, "O 2p": {"electrons_per_atom": 4.8, "centre_eV": -5.33, "lower_mark_eV": -6.2, "upper_mark_eV": -4.7}}, "states_at_the_fermi_level_per_eV_per_atom": 0.65, "mean_states_per_eV_per_atom_in_ranges_from_the_fermi_level": {"−1.5 to 0 eV": 0.96, "−0.3 to 0 eV": 0.8, "0 to 0.3 eV": 0.63, "0 to 1.5 eV": 1.16}, "shares_at_the_fermi_level_percent": {"Sc 3d": 46, "La 5d": 37, "La 4f": 6, "the rest": 11}, "states_at_the_fermi_level_per_eV_per_atom_of_its_element": {"La 5d": 0.6, "La 4f": 0.09, "Sc 3d": 0.75, "O 2p": 0.014}}, "ground_state": {"method": "r²SCAN", "program": "our DFT code", "energy_above_hull_meV_per_atom": 3, "magnetic_order": "none"}, "notes_on_the_results": {"notes": ["Within 1.5 eV of the Fermi level the density of states, per eV and atom and averaged over about 0.1 eV, is highest (1.86) at +0.95 eV. Within 1.5 eV of the Fermi level it is lowest (0.62) at +0.25 eV."]}, "run_times": {"this_property": ["Our DFT code, r²SCAN single point with density of states (5 atoms, 441 k-points, 2,304-point k-mesh for the density of states): 27 s on 4 vCPUs (AMD EPYC)."]}}